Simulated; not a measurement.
{"formula": "Ba2LaIrO6", "space_group": "R-3", "property": "relaxed structure and formation energy", "method": {"name": "r²SCAN", "program": "our DFT code", "known_error": "On oxides and halides in our tests, it missed measured formation enthalpies by 0.07 eV per atom and volumes by 1% on average. Its competing phases and elements may have used any of our builds. Put on one zero, their energies agreed within 0.13 meV per atom in nine of ten, but about one magnetic run in fifty ended in another state."}, "notes": ["A learned potential took the relaxation's first steps, and DFT finished it. No distortion of lower symmetry was looked for, except any that an order of spins or orbitals brings, so the crystal may be unstable against one.", "The values with spin–orbit coupling rest on a further run, with no atom moved and the spins started along c. All the others leave it out. In our tests on six compounds, our DFT code and VASP differed by 0.01 eV per atom on average in the coupling's effect on the formation energy.", "The hull is built from a list of measured and predicted phases of these elements, in the same method. Most of those were relaxed by a learned potential and then loosely by DFT, which in a few left the potential's cell as it was.", "In our tests the cohesive energies of 22 transition metals missed by 0.4 eV per atom on average, and a compound carries its elements' errors in proportion.", "The states at the Fermi level are averaged over about 0.1 eV.", "The formation energy is relative to bcc Ba, double hcp La, fcc Ir and O₂ molecules.", "Without a U, r²SCAN can turn an insulating oxide or halide with moments into a metal.", "The magnetic orders were compared without spin–orbit coupling, which is strong on Ir, and can change which is lowest.", "r²SCAN can give a metal moments that are too large, or that the real one lacks, and can choose the wrong order."], "caution": "Some of these results are doubtful; see the notes after them.", "values": {"formation_energy_eV_per_atom": -2.533, "energy_above_hull_meV_per_atom": 0, "cohesive_energy_eV_per_atom": 5.75, "band_gap_eV": 0.0, "states_at_fermi_level_per_eV_per_atom": 0.28, "unenhanced_sommerfeld_coefficient_mJ_per_K2_per_mol_of_atoms": 0.66, "density_g_per_cm3": 7.41, "volume_Å3_per_atom": 15.74, "magnetic_order": "ferromagnetic", "kind_of_order_is_decided_in_this_method": true, "net_moment_μB_per_formula_unit": 2.0, "formation_energy_with_spin_orbit_eV_per_atom": -2.55, "band_gap_with_spin_orbit_eV": 0.0, "states_at_fermi_level_with_spin_orbit_per_eV_per_atom": 0.19, "dimensions_of_bonding": 3, "is_polar": false, "nearest_neighbours_Å": {"Ir–O": 1.97, "La–O": 2.35, "Ba–O": 2.81}, "neighbours": {"Ba": "12 O at 2.81 to 3.30 Å [distorted BaO₁₂ cuboctahedron]", "La": "6 O at 2.35 Å [LaO₆ octahedron]", "Ir": "6 O at 1.97 Å [IrO₆ octahedron]", "O": "1 Ir at 1.97 Å, 1 La at 2.35 Å and 4 Ba at 2.81 to 3.30 Å"}, "shortest_distances_of_other_pairs_Å": {"Ba–Ir": 3.64, "Ba–La": 3.7}, "lowest_mixture_of_other_formulas": [{"formula": "Ba3LaIr2O9", "space_group": "C2/c", "share_of_atoms": 0.5, "formation_energy_eV_per_atom": -2.305, "structure_is_from": "the Materials Project"}, {"formula": "Ba3IrO6", "space_group": "C2/m", "share_of_atoms": 0.333, "formation_energy_eV_per_atom": -2.226, "structure_is_from": "OQMD"}, {"formula": "La2O3", "space_group": "P-3m1", "share_of_atoms": 0.167, "formation_energy_eV_per_atom": -3.683, "structure_is_from": "the Materials Project"}], "energy_above_that_mixture_meV_per_atom": -25}, "structure": {"cell": {"a": 6.095, "c": 14.675}, "sites": [["Ba", "6c", 0, 0, 0.2519], ["La", "3a", 0, 0, 0], ["Ir", "3b", 0, 0, 0.5], ["O", "18f", 0.0312, 0.4758, 0.2432]], "relaxed_in": "r²SCAN", "before_relaxation": {"source": "a calculated one from the Materials Project", "space_group": "R-3", "cell": {"a": 6.129, "c": 14.881}, "sites": [["Ba", "6c", 0, 0, 0.2513], ["La", "3a", 0, 0, 0], ["Ir", "3b", 0, 0, 0.5], ["O", "18f", 0.0298, 0.4814, 0.2436]]}}, "notes_on_the_results": {"notes": ["Through its 12 O, Ba shares faces with 6 Ba, 4 La and 4 Ir, and corners with 12 Ba. Through its 6 O, La shares faces with 8 Ba, and corners with 6 Ir. Through its 6 O, Ir shares faces with 8 Ba, and corners with 6 La.", "Another structure of this formula, one from the Materials Project in space group C2/m, is level with the crystal, and has nearly the same volume.", "The relaxed crystal is itself among the listed phases, one from the Materials Project, and the Materials Project or the COD lists a sample in its space group.", "The Ir ions lie on a symmetry axis and, by a rough count from the net moment, may have their d level partly filled. Uniform strains that split it led to no clearly lower state, but no run started from a Jahn–Teller distortion that alternates from ion to ion. So r²SCAN could have missed a gap that needs such a distortion, or an order of the orbitals or charges.", "It has no gap, as the valence and conduction bands overlap, by at least 0.22 eV.", "With spin–orbit coupling it has no gap, as the valence and conduction bands, of both spins together, overlap by at least 0.14 eV. Without it there is none, as they overlap by at least 0.22 eV. The two overlaps come from different k-points, so a change in them needn't all be the coupling's.", "By the formula's charges, its Ir has four 5d electrons, and in an octahedron spin–orbit coupling usually leaves such an ion with no moment (J = 0). So the real crystal may well have no moments on Ir, and no order of them. In our tests K₂OsBr₆ and Ba₂YIrO₆ kept their moments even with the coupling, though both are really non-magnetic (Warzanowski et al., doi:10.1103/PhysRevB.108.125120, 2023; and Hammerath et al., arXiv:1707.06027, 2017)."]}, "run_times": {"relaxation_and_ground_state": ["The learned potential PET-MAD, first guess at the structure, which DFT may not use (10 atoms): 14 s on 4 vCPUs (AMD EPYC).", "Our DFT code, r²SCAN single point, 5 runs (10 atoms): from 8 s (4×4×4 k-mesh, spin-polarised) to 16 s (256 k-points, spin-polarised, light settings) on 4 vCPUs (AMD EPYC), summing to 55 s.", "Our DFT code, r²SCAN single point, 9 runs (spin-polarised): from 7 s (10 atoms, 5×5×5 k-mesh, light settings) to 79 s (40 atoms, 128 k-points) on 16 vCPUs, summing to 3.8 min.", "Our DFT code, r²SCAN relaxation, 3 runs (spin-polarised, 5 steps): from 12 s (10 atoms, 6×6×6 k-mesh) to 64 s (40 atoms, 60 k-points) on 16 vCPUs (AMD EPYC), summing to 2.0 min.", "Our DFT code, r²SCAN single point with band energies, 5 runs (10 atoms, 8×8×8 k-mesh, spin-polarised): from 12 s (bands at 23 k-points) to 22 s (bands at 246 k-points) on 16 vCPUs (AMD EPYC), summing to 75 s.", "Our DFT code, r²SCAN single point with density of states (10 atoms, 5×5×5 k-mesh, 10×10×10 k-mesh for the density of states, spin-polarised): 11 s on 16 vCPUs (Intel Xeon).", "Our DFT code, r²SCAN+SOC single point with density of states (10 atoms, 5×5×5 k-mesh, 10×10×10 k-mesh for the density of states): 76 s on 16 vCPUs (AMD EPYC).", "Our DFT code, r²SCAN+SOC single point with band energies (10 atoms, 5×5×5 k-mesh, bands at 17 k-points): 35 s on 16 vCPUs (AMD EPYC).", "Together these used 2.5 vCPU-hours."]}}